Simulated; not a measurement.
{"formula": "Sr2MgH6", "space_group": "P-3m1", "property": "point defect", "of": {"defect": "Er on Sr's site"}, "method": {"name": "HSE06 supercell at one k-point, with the atoms held where r²SCAN left them after a search in PBEsol, and corrected for its size, with the 4f electrons of Er held in the core, as many as Er³⁺ has", "program": "VASP 6.6.1, with our DFT code for the band gap and the permittivities, and pydefect 0.10.1 for the correction", "known_error": "This sort of defect wasn't checked systematically, but donors' levels deeper than 0.1 eV were 0.3 eV from measured ones on average, and anion vacancies' 0.5 eV; any level at which the 4f shell of Er gains or loses an electron is missing, and so is any charge that needs one."}, "notes": ["Charges from +1 to −1 were calculated, in a supercell of 54 atoms whose images lie 9.5 Å apart. There, at one mean-value k-point, away from Γ, VASP relaxed twelve defect structures with PBEsol, and then, with r²SCAN, the best at each charge that the defect held. A relaxation stops, often at its first step in the second functional, once it is predicted to gain under 4 meV more in the first or 8 meV in the second, and that gain is counted. One that runs out of steps may have up to 50 meV left. The size correction (after Kumagai and Oba) uses a static permittivity of 11.9 to 17.2 by axis.", "The 4f electrons of Er are held in the core, so any band edge, level or trapping that they would bring is left out.", "Only the nearest neighbours are listed, so longer bonds may be left out.", "The remaining notes are on the crystal's structure and ground state.", "The gap in r²SCAN is typically 20 to 30% too narrow, by our tests."], "caution": "Some of these results are doubtful; see the notes after them.", "structure": {"cell": {"a": 5.471, "c": 4.187}, "sites": [["Sr", "2d", "1/3", "2/3", 0.2636], ["Mg", "1a", 0, 0, 0], ["H", "6i", 0.1767, 0.8233, 0.7652]], "relaxed_in": "r²SCAN", "starting_structure": "a calculated one from the Materials Project"}, "values": {"host_band_gap_eV": 3.72, "stable_charges": [1, 0], "further_charges_may_be_stable": true, "transition_levels": [{"charges": "+1/0", "above_valence_band_eV": null, "below_conduction_band_eV": null}]}, "ground_state": {"method": "r²SCAN", "program": "our DFT code", "energy_above_hull_meV_per_atom": 5, "magnetic_order": "none"}, "notes_on_the_results": {"notes": ["VASP then ran HSE06 on two of the defect's structures and on the perfect cell, with the atoms held. Those are the states that were stable in r²SCAN or might become so, and the hybrid hasn't tested any other charge. The valence-band top is the perfect cell's highest level, moved by r²SCAN's step from its k-point to the true top, and the gap of 3.7 eV is HSE06's by our DFT code.", "As the Fermi level rises through the gap, the defect's charge goes from +1 to 0. (+1/0) isn't settled: at a charge of 0, the study in r²SCAN, with self-interaction taken out, traps its electron, and the hybrid binds it less than that study does, and by under 0.6 eV if at all, on a structure from that study. It isn't known whether the defect can turn negative.", "Counting from the valence-band top, the study from r²SCAN's energies, in the same gap, has (+1/0) at 3.06 eV. That study's energy at a charge of 0 isn't plain r²SCAN's, whose self-interaction tends to spread a carrier. The trapped electron's energy is taken from its orbital, as calculated in the same structure without that carrier.", "At a charge of +1, it has 10 H at 2.18 to 2.62 Å, where Sr had 12 H at 2.56 to 2.74 Å (of which 2 H are now 3.08 Å away).", "With self-interaction taken out, the study in r²SCAN traps an electron 0.66 eV from the conduction-band bottom, at a charge of 0. Methods can differ by half an eV or more on such a carrier, even on one structure.", "These further numbers aren't settled. A state at a charge of 0 isn't counted, since a carrier is bound less than in r²SCAN with its self-interaction taken out. If it is counted, then by HSE06's own states, at +1 and 0, (+1/0) lies 0.25 eV below the conduction-band bottom.", "No starting structure put a second electron into the first one's distortion, so a state with two may lie lower than any here, which would deepen its level or add one.", "HSE06 often makes so wide a gap too narrow, by a few tenths of an eV or, in the widest, by over 2 eV, so levels may lie further from one edge or both than is given, and one just inside the true gap may be missed."]}, "run_times": {"this_property": ["Our DFT code, r²SCAN single point (9 atoms, 150 k-points): 7 s on 4 vCPUs (Intel Xeon).", "Our DFT code, HSE06 single point with band energies (9 atoms, 60 k-points, bands at 2 k-points): 7 s on 16 vCPUs (Intel Xeon).", "Our DFT code, r²SCAN single point with band energies (9 atoms, 189 k-points, bands at 4 k-points): 6 s on 4 vCPUs (Intel Xeon).", "Our DFT code, r²SCAN DFPT Γ-point phonons, permittivity and Born charges with their ground state (9 atoms, 150 k-points, further k-points of its own for the field's response): 10 s on 16 vCPUs (AMD EPYC).", "pydefect, finite-size charge corrections, 17 runs: 2 to 4 s each on 4 vCPUs, summing to 43 s.", "Its runs, timed or not, include those on the perfect crystal, and the semilocal search for the defect's structures."]}}